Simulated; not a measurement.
{"formula": "Ca6Bi3P", "space_group": "P2_1/c", "property": "band gap", "method": {"name": "HSE06, without phonons or spin–orbit coupling, but for the values that name the coupling", "program": "dft", "known_error": "In our tests on 56 compounds of Tl, Pb or Bi, HSE06 without spin–orbit coupling missed the measured gap by 0.5 eV on average, and was usually too wide."}, "notes": ["The change that spin–orbit coupling makes to the gap is from HSE06 made self-consistent with it.", "In our tests on 16 gaps under 4 eV, HSE06 with the coupling was 0.2 eV narrower than measured on average, and it can be 1 eV narrower in an ionic crystal."], "structure": {"cell": {"a": 7.652, "b": 8.163, "c": 13.199, "beta": 124.89}, "sites": [["Ca", "4e", 0.1391, 0.1793, 0.4401], ["Ca", "4e", 0.2536, 0.7052, 0.4292], ["Ca", "4e", 0.3974, 0.0657, 0.2618], ["Bi", "2a", 0, 0, 0], ["Bi", "4e", 0.2239, 0.0745, 0.7472], ["P", "2d", 0.5, 0, 0.5]], "relaxed_in": "r²SCAN+rVV10", "starting_structure": "a calculated one from the Alexandria database"}, "values": {"band_gap_eV": 1.06, "gap_type": "direct", "valence_top_at": "Γ", "conduction_bottom_at": "Γ", "least_direct_gap_eV": 1.06, "band_gap_with_spin_orbit_eV": 0.77, "least_direct_gap_with_spin_orbit_eV": 0.77}, "ground_state": {"method": "r²SCAN+rVV10", "program": "dft", "energy_above_hull_meV_per_atom": 63, "band_gap_eV": 1.01, "band_gap_with_spin_orbit_eV": 0.76, "magnetic_order": "none"}, "notes_on_the_results": {"notes": ["The coupling changes the ground state's gap by at most a third, and on average narrows its direct gaps by under a third of the least one, so the bands are taken not to be inverted by it."]}, "run_times": {"this_property": ["HSE06 single point with band energies (20 atoms, 18 k-points, bands at 7 k-points): 28 s on 32 vCPUs (Intel Xeon).", "HSE06 single point with band energies (20 atoms, 8 k-points, bands at 5 k-points): 30 s on 16 vCPUs (AMD EPYC).", "HSE06+SOC single point (20 atoms, 18 k-points): 2.2 min on 32 vCPUs (AMD EPYC).", "Together these used 94 vCPU-minutes."]}}